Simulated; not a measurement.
{"formula": "Ba2Mg4InSn3", "space_group": "P-4m2", "property": "plasma frequency and Fermi velocity", "method": {"name": "r²SCAN", "program": "The DFT code and BoltzTraP2 26.3.1", "known_error": "In our tests on 28 metals, its plasma frequencies missed the measured ones by 13% in the median and were mostly too high, most of all in the magnets Fe and FeSn, at 1.7 and 2.6 times the measured."}, "notes": ["BoltzTraP2 interpolated the bands from 3150 irreducible k-points. The sums over the Fermi surface are at 300 K, without spin–orbit coupling. The plasma frequency is Drude's, unscreened. All electrons are taken to have one mean free path λ, which isn't calculated. Correlations that make electrons heavier are left out."], "values": {"plasma_frequency_eV": 3.56, "rms_fermi_velocity_1e5_m_per_s": 6.9, "resistivity_times_mean_free_path_1e-16_ohm_m2": 32.2, "lowest_plasma_frequency_eV": 0.79, "highest_plasma_frequency_eV": 4.32, "resistivity_times_mean_free_path_along_best_axis_1e-16_ohm_m2": 22.4, "resistivity_times_mean_free_path_along_worst_axis_1e-16_ohm_m2": 257}, "structure": {"cell": {"a": 4.866, "c": 12.349}, "sites": [["Ba", "2g", 0, 0.5, 0.249], ["Mg", "1a", 0, 0, 0], ["Mg", "1b", 0.5, 0.5, 0], ["Mg", "2g", 0, 0.5, 0.6356], ["In", "1c", 0.5, 0.5, 0.5], ["Sn", "1d", 0, 0, 0.5], ["Sn", "2g", 0, 0.5, 0.8652]], "relaxed_in": "r²SCAN", "starting_structure": "a calculated one from the Alexandria database"}, "ground_state": {"method": "r²SCAN", "program": "dft", "energy_above_hull_meV_per_atom": 1, "magnetic_order": "none"}, "notes_on_the_results": {"notes": ["The plasma frequency is 4.32 eV in the ab plane and 0.79 along c, with a root mean square of 3.56. On their own k-mesh, these sums have 0.30 states per eV and atom at the Fermi level.", "The resistivity times λ is 22.4 × 10⁻¹⁶ Ω m² in the ab plane and 257 along c, with a harmonic mean of 32.2."]}, "run_times": {"this_property": ["r²SCAN single point with band energies (10 atoms, 144 k-points, bands at 40 k-points): 29 s on 4 vCPUs (AMD EPYC).", "r²SCAN single point with band energies, 11 runs (10 atoms, 144 k-points): from 15 s (bands at 84 k-points) to 95 s (bands at 1,575 k-points) on 16 vCPUs (AMD EPYC), summing to 8.6 min.", "BoltzTraP2, band interpolation and Boltzmann transport, 6 runs (10 atoms, 4 bands): from 3 s (40 irreducible k-points) to 74 s (3,150 irreducible k-points) on 4 vCPUs (Intel Xeon), summing to 1.7 min.", "Together these used 2.4 vCPU-hours."]}}